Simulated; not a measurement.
{"formula": "Zr2BC", "space_group": "Cmcm", "property": "electric field gradients and quadrupole couplings", "method": {"name": "r²SCAN", "program": "dft", "known_error": "In our tests on 74 crystals, 83 quadrupole couplings of various elements lay typically 10% from the measured ones, and within 25% four times in five, though small ones can be far off."}, "notes": ["The gradients are for atoms at rest. Vzz is the tensor's principal value of largest size. A coupling is the size of eQVzz/h, for the isotope's tabulated quadrupole moment Q (Stone, IAEA, INDC(NDS)-0833, 2021). A site's number counts its element's sites in the structure's order."], "caution": "Some of these results are doubtful; see the notes after them.", "structure": {"cell": {"a": 3.428, "b": 19.278, "c": 3.269}, "sites": [["Zr", "4c", 0, 0.0702, 0.25], ["Zr", "4c", 0, 0.3076, 0.25], ["B", "4c", 0, 0.4755, 0.25], ["C", "4c", 0, 0.1889, 0.25]], "relaxed_in": "r²SCAN", "starting_structure": "a calculated one from the Alexandria database"}, "values": {"sites": {"Zr1": {"Vzz_1e21_V_per_m2": -6.94, "asymmetry": 0.31, "isotope": "91Zr", "quadrupole_coupling_size_MHz": 29.5, "highest_NQR_line_MHz": 8.7}, "Zr2": {"Vzz_1e21_V_per_m2": 6.92, "asymmetry": 0.06, "isotope": "91Zr", "quadrupole_coupling_size_MHz": 29.4, "highest_NQR_line_MHz": 8.83}, "B": {"Vzz_1e21_V_per_m2": -0.54, "asymmetry": 0.22, "Vzz_axis": "along a", "isotope": "11B", "quadrupole_coupling_size_MHz": 0.526, "highest_NQR_line_MHz": 0.265}, "C": {"Vzz_1e21_V_per_m2": -0.74, "asymmetry": 0.07}}}, "ground_state": {"method": "r²SCAN", "program": "dft", "energy_above_hull_meV_per_atom": 66, "magnetic_order": "none"}, "notes_on_the_results": {"notes": ["By Löwdin's projections, B's p orbital along the axis of Vzz holds 0.96 electrons, and the two across it 0.87 each on average. These counts move charge from anions to cations, so they compare only between sites with like neighbours, and to about 0.03 electron. In our tests an imbalance of under 0.2 electron followed the gradient poorly.", "At Zr1, Zr2 and C, a coarser mesh of k-points may change the gradient by up to a quarter, or by 0.04 × 10²¹ V/m² where it is small."]}, "run_times": {"this_property": ["r²SCAN single point with electric field gradients, 2 runs (8 atoms): 7 s (1,760 k-points) and 15 s (3,672 k-points) on 16 vCPUs (AMD EPYC).", "r²SCAN single point (8 atoms, 810 k-points): 17 s on 4 vCPUs (AMD EPYC).", "Together these used 7.0 vCPU-minutes."]}}